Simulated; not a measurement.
{"subject": "A step of wet etching: the Si–C bond of Si(CH₂SiH₃)F₂–CH₂SiH₃, attacked in water by OH⁻, with 3 further water molecules", "context": "The cluster is a free molecule that stands for one site of SiC or SiCO, with no lattice to hold it. The etchant is met in TMAH, KOH and ammonia baths. Clusters and etchants are crossed systematically, so this needn't be a workable etch, and one step's rate isn't a film's etch rate.", "cluster_smiles": "F[Si:1](F)(C[SiH3])[CH2:2][SiH3]", "etchant_smiles": "[OH-:3]", "numbered_atoms": "1 is the centre, 2 leaves it, and 3 or an atom like it attacks. Protons on N, O, S and halogens are free to move, so the names are of the starting forms.", "total_charge": -1, "method": {"search": "A learned potential (OrbMol-v2), with a correction for the solvent that we fitted to DFT, searched at random for the complexes, intermediates and saddles, with protons passing directly or by way of the other molecules. It kept only paths on which the named etchant breaks the named bond, though a water may bind the centre too, and which leave the cluster's other bonds whole. So an attack by another of the molecules, on another bond or on a capping group may be faster. Most of that search ran on a quicker network that we taught to copy the potential, which then refined the lowest. All structures are closed shells, so no path by way of radicals, or of the solid's own electrons and holes, was searched.", "structures_and_vibrations": "B3LYP-D4 in PySCF, in a C-PCM continuum of water with SMD's radii (but at least 2 Å for metals), then converged the lowest candidates, followed each saddle downhill to both its ends by relaxations in short steps, and gave the vibrations, by differences of its forces. Its basis is def2-SVP on H to F, and def2-TZVP on heavier atoms without the main groups' f functions, with diffuse functions on N, chalcogens and halogens. Every structure, vibration and energy here is from DFT or beyond. ", "energies": "Final energies are single points by PySCF, in the def2-TZVPD basis with density fitting, in SMD's continuum of water at 25 °C, with SMD18's radii for Br and I and at least 2 Å for each metal. Elements past Kr have def2's scalar-relativistic core potentials, and there is no other relativity, no spin–orbit coupling and no counterpoise correction. The second continuum is C-PCM, with 1.2 times the van der Waals radii (1.32 Å for H, and at least 2.4 Å for metals) and no surface tensions. The values in a vacuum are on the same structures. There most ions with two or more negative charges don't bind their last electrons, which only the basis holds in. CCSD(T) is a composite estimate of its basis limit in a vacuum, with ωB97M-V's solvation energy added: Hartree–Fock in quadruple zeta, MP2's correlation extrapolated from triple and quadruple zeta (both by PySCF), and Psi4's DLPNO-CCSD(T) less its local MP2 in triple zeta, with its normal cut-offs, but for a tight one on pairs and looser ones on triples. The bases are jun-cc-pV(n+d)Z for H, B to F and Al to Cl, cc-pwCVnZ for the d block, and aug-cc-pwCVnZ less its highest diffuse shell for the heavier p block, with core potentials from Cu on. The d block's outer cores and the heavier p block's d shells are correlated, and other cores are frozen. On 14 small reactions of ours, the local approximation was 0.014 eV (0.6% of their mean size) from canonical CCSD(T) on average, and at most 0.04 eV (3%), and bound every complex a little too weakly.", "charges_and_bond_orders": "Charges, Wiberg's bond orders (both in intrinsic atomic orbitals) and frontier levels are ωB97M-V's in SMD. Atoms are numbered by their lines in that point's own structure, and angles are in degrees.", "free_energies": "A free energy adds to each method's energy the zero-point and thermal terms of a rigid rotor and harmonic oscillator, with Grimme's free-rotor entropy for soft modes, at 1 mol/L. Each state is the lowest arrangement that was found for it, with no symmetry number or entropy of conformers, so values are for one bond. Changes of conformer and of hydrogen bonds, the moves of protons away from an intermediate's centre or within the reactants' and products' complexes, and a metal's uptake of water are all taken to be fast.", "barriers_and_rates": "The barrier is the largest rise in free energy along the path, from the separate reactants, their complex, or any intermediate that is reached before that rise's top. B3LYP-D4, with estimated thermal terms, judges which minima off the path are so reached. But where such a minimum seemed deep enough to raise the barrier, and its way in lay within about 30 kJ/mol of that top, ωB97M-V at 25 °C settles it for all methods. Every method's barrier is along the path that is lowest by ωB97M-V, which needn't be its own lowest. Rates are Eyring's, with no tunnelling or recrossing. The continuum is that of pure water at 25 °C at every temperature, which is a rough stand-in for a hot or concentrated bath, and its own entropy is counted in the energy. Bringing molecules together costs a gas's entropy here, so a barrier from the separate reactants probably grows too fast with temperature, by roughly 15 kJ/mol in 100 K, and these rates give no reliable activation energy."}, "known_errors": "These calculations missed their check against measurements, in every method. On 31 measured rates of molecules in water, ωB97M-V's barriers are 13 kJ/mol (17%) off on average, which is over a hundredfold in rate. It orders 49 of 53 clearly different pairs of molecules' rates rightly, but its differences are about as far off as the measured ones are large. Against 19 etch rates of Si, Ge and their compounds, each taken as one site's barrier, it's 27 kJ/mol (30%) off, and orders only 16 of 21 clear pairs rightly, so it doesn't predict selectivities. Its 22 activation energies are 30 kJ/mol (51%) too low on average. No molecule tested an oxidation, fluoride's attack on Si, or any bond of Si or Ge but Si–O, and nothing tested HfO₂, ZrO₂, a low-k film or any III–V compound but AlN. Water's own path also runs in such a bath, so a barrier above water's doesn't mean that this etchant slows the step. In our own tests, three new searches in place of the one, with an earlier and less thorough way of following them up, moved 102 barriers by 4 kJ/mol (6%) on average, 13 of them by over 10, and by at most 26. Converging and vibrating the structures again in a triple-zeta basis on every atom moved 21 smaller cases' barriers by 1.2 kJ/mol (1.4%) on average, and by at most 4. The forces leave out the grid's response. Adding it, on a finer grid, moved 34 structures' free energies by 0.3 kJ/mol on average (0.4% of a typical barrier), and by at most 3.", "separate_reactants": {"about": "The zero of every level is the cluster alone at 1 mol/L, and the etchant together with its waters at 1 mol/L, each in the continuum.", "cluster": {"centre": "Si2", "centre's_charge": 1.85, "centre's_neighbours": [{"atoms": "Si2–C6", "group": "CH₂(Si), which leaves", "length_ang": 1.836, "bond_order": 0.81, "charge": -1.15}, {"atoms": "Si2–F1", "group": "F", "length_ang": 1.623, "bond_order": 0.64, "charge": -0.58, "hydrogen_bonds_accepted": 0, "angle_from_the_leaving_atom": 109}, {"atoms": "Si2–F3", "group": "F", "length_ang": 1.623, "bond_order": 0.63, "charge": -0.58, "hydrogen_bonds_accepted": 0, "angle_from_the_leaving_atom": 109}, {"atoms": "Si2–C4", "group": "CH₂(Si)", "length_ang": 1.837, "bond_order": 0.82, "charge": -1.14, "angle_from_the_leaving_atom": 117}], "highest_filled_eV": -10.735, "lowest_empty_eV": 0.97}, "etchant_with_its_waters": {"molecules": "OH⁻ + 3 H₂O", "highest_filled_eV": -9.85}}, "mechanism": "associative: the centre takes a new group, and the bond breaks afterwards", "lowest_path_found": [{"point": "the reactants' complex", "molecules": "Si₃C₂H₁₀F₂ + OH⁻ + 3 H₂O", "free_energy_at_25_C_kJ_per_mol": {"ωB97M-V": 30.0, "PBE0-D3(BJ)": 31.3, "r²SCAN-D4": 28.1, "LC-ωPBE-D3(BJ)": 31.9, "ωB97M-V in C-PCM": 40.7}, "energy_without_thermal_terms_by_ωB97M-V_kJ_per_mol": -27.3, "centre": "Si2", "centre's_charge": 1.84, "centre's_neighbours": [{"atoms": "Si2–C6", "group": "CH₂(Si), which leaves", "length_ang": 1.835, "bond_order": 0.83, "charge": -1.13}, {"atoms": "Si2–F1", "group": "F", "length_ang": 1.625, "bond_order": 0.63, "charge": -0.57, "hydrogen_bonds_accepted": 0, "angle_from_the_leaving_atom": 109}, {"atoms": "Si2–F3", "group": "F", "length_ang": 1.624, "bond_order": 0.63, "charge": -0.58, "hydrogen_bonds_accepted": 0, "angle_from_the_leaving_atom": 109}, {"atoms": "Si2–C4", "group": "CH₂(Si)", "length_ang": 1.836, "bond_order": 0.82, "charge": -1.14, "angle_from_the_leaving_atom": 117}]}, {"point": "saddle 1", "what": "Between the two ends of its descents, Si2–O8 forms and H28 moves from O8 to O11.", "unstable_mode_per_cm": "112i", "that_mode_mostly_changes": ["Si2–O8"], "free_energy_at_25_C_kJ_per_mol": {"ωB97M-V": 41.2, "PBE0-D3(BJ)": 48.0, "r²SCAN-D4": 41.2, "LC-ωPBE-D3(BJ)": 47.2, "ωB97M-V in C-PCM": 41.0}, "energy_without_thermal_terms_by_ωB97M-V_kJ_per_mol": -26.6, "centre": "Si2", "centre's_charge": 1.78, "centre's_neighbours": [{"atoms": "Si2–C6", "group": "CH₂(Si), which leaves", "length_ang": 1.851, "bond_order": 0.81, "charge": -1.11}, {"atoms": "Si2–F1", "group": "F", "length_ang": 1.635, "bond_order": 0.61, "charge": -0.58, "hydrogen_bonds_accepted": 0, "angle_from_the_leaving_atom": 115}, {"atoms": "Si2–F3", "group": "F", "length_ang": 1.664, "bond_order": 0.56, "charge": -0.62, "hydrogen_bonds_accepted": 0, "angle_from_the_leaving_atom": 100}, {"atoms": "Si2–C4", "group": "CH₂(Si)", "length_ang": 1.852, "bond_order": 0.82, "charge": -1.1, "angle_from_the_leaving_atom": 123}, {"atoms": "Si2–O8", "group": "OH₂", "length_ang": 2.422, "bond_order": 0.17, "charge": -0.8, "hydrogen_bonds_accepted": 0, "angle_from_the_leaving_atom": 82}], "other_changing_bonds": [{"atoms": "O8–H28", "length_ang": 1.036, "bond_order": 0.64}, {"atoms": "O11–H28", "length_ang": 1.512, "bond_order": 0.22}]}, {"point": "intermediate 1", "what": "an adduct", "molecules": "Si₃C₂H₁₁OF₂⁻ + 3 H₂O", "free_energy_at_25_C_kJ_per_mol": {"ωB97M-V": -25.8, "PBE0-D3(BJ)": -14.6, "r²SCAN-D4": -20.0, "LC-ωPBE-D3(BJ)": -18.6, "ωB97M-V in C-PCM": -30.4}, "energy_without_thermal_terms_by_ωB97M-V_kJ_per_mol": -101.5, "centre": "Si2", "centre's_charge": 1.75, "centre's_neighbours": [{"atoms": "Si2–C6", "group": "CH₂(Si), which leaves", "length_ang": 1.883, "bond_order": 0.76, "charge": -1.1}, {"atoms": "Si2–F1", "group": "F", "length_ang": 1.77, "bond_order": 0.44, "charge": -0.68, "hydrogen_bonds_accepted": 0, "angle_from_the_leaving_atom": 92}, {"atoms": "Si2–F3", "group": "F", "length_ang": 1.781, "bond_order": 0.42, "charge": -0.65, "hydrogen_bonds_accepted": 1, "angle_from_the_leaving_atom": 92}, {"atoms": "Si2–C4", "group": "CH₂(Si)", "length_ang": 1.883, "bond_order": 0.76, "charge": -1.1, "angle_from_the_leaving_atom": 122}, {"atoms": "Si2–O8", "group": "OH", "length_ang": 1.709, "bond_order": 0.66, "charge": -0.86, "hydrogen_bonds_accepted": 1, "angle_from_the_leaving_atom": 119}]}, {"point": "saddle 2", "what": "Between the two ends of its descents, Si2–C6 breaks and H23 moves from O9 to C6.", "unstable_mode_per_cm": "361i", "that_mode_mostly_changes": ["C6–H23"], "free_energy_at_25_C_kJ_per_mol": {"ωB97M-V": 95.4, "PBE0-D3(BJ)": 99.8, "r²SCAN-D4": 93.6, "LC-ωPBE-D3(BJ)": 111.7, "ωB97M-V in C-PCM": 88.2}, "energy_without_thermal_terms_by_ωB97M-V_kJ_per_mol": 31.7, "centre": "Si2", "centre's_charge": 1.89, "centre's_neighbours": [{"atoms": "Si2–C6", "group": "CH₂(Si), which leaves", "length_ang": 2.692, "bond_order": 0.18, "charge": -1.2}, {"atoms": "Si2–F1", "group": "F", "length_ang": 1.622, "bond_order": 0.63, "charge": -0.58, "hydrogen_bonds_accepted": 0, "angle_from_the_leaving_atom": 84}, {"atoms": "Si2–F3", "group": "F", "length_ang": 1.649, "bond_order": 0.58, "charge": -0.61, "hydrogen_bonds_accepted": 0, "angle_from_the_leaving_atom": 171}, {"atoms": "Si2–C4", "group": "CH₂(Si)", "length_ang": 1.846, "bond_order": 0.8, "charge": -1.13, "angle_from_the_leaving_atom": 86}, {"atoms": "Si2–O9", "group": "OH", "length_ang": 1.655, "bond_order": 0.72, "charge": -0.89, "hydrogen_bonds_accepted": 2, "angle_from_the_leaving_atom": 73}], "other_changing_bonds": [{"atoms": "C6–H23", "length_ang": 1.81, "bond_order": 0.16}, {"atoms": "O9–H23", "length_ang": 1.032, "bond_order": 0.64}]}, {"point": "the products' complex", "molecules": "Si₂CH₅OF₂⁻ + SiCH₆ + 3 H₂O", "free_energy_at_25_C_kJ_per_mol": {"ωB97M-V": -105.4, "PBE0-D3(BJ)": -96.6, "r²SCAN-D4": -106.2, "LC-ωPBE-D3(BJ)": -96.6, "ωB97M-V in C-PCM": -107.7}, "energy_without_thermal_terms_by_ωB97M-V_kJ_per_mol": -172.7, "centre": "Si2", "centre's_charge": 1.89, "centre's_neighbours": [{"atoms": "Si2–C6", "group": "CH₃(Si), which leaves", "length_ang": 4.263, "bond_order": 0, "charge": -0.88}, {"atoms": "Si2–F1", "group": "F", "length_ang": 1.635, "bond_order": 0.59, "charge": -0.6, "hydrogen_bonds_accepted": 0}, {"atoms": "Si2–F3", "group": "F", "length_ang": 1.637, "bond_order": 0.59, "charge": -0.6, "hydrogen_bonds_accepted": 0}, {"atoms": "Si2–C4", "group": "CH₂(Si)", "length_ang": 1.848, "bond_order": 0.75, "charge": -1.15}, {"atoms": "Si2–O9", "group": "O", "length_ang": 1.568, "bond_order": 1.03, "charge": -1.07, "hydrogen_bonds_accepted": 2}]}], "barrier": {"at_25_C_kJ_per_mol": {"ωB97M-V": 121.2, "PBE0-D3(BJ)": 114.4, "r²SCAN-D4": 113.5, "LC-ωPBE-D3(BJ)": 130.3, "ωB97M-V in C-PCM": 118.6}, "range_over_the_methods_kJ_per_mol": 16.8, "that_range_as_percent_of_ωB97M-V's_barrier": 14, "by_ωB97M-V_it_runs": "from intermediate 1 to saddle 2", "its_parts_by_ωB97M-V_kJ_per_mol": {"energy_in_a_vacuum": 128.7, "the_continuum": 4.5, "zero_point_energy": -10.6, "thermal_enthalpy": 0.3, "minus_T_times_entropy": -1.7}, "the_same_rise_by_the_structures'_B3LYP-D4_kJ_per_mol": 127.2}, "rates": [{"celsius": 25, "barrier_by_ωB97M-V_kJ_per_mol": 121.2, "log10_of_the_rate_per_second_with_1_mol_per_L_of_etchant": {"ωB97M-V": -8.4, "PBE0-D3(BJ)": -7.3, "r²SCAN-D4": -7.1, "LC-ωPBE-D3(BJ)": -10.0, "ωB97M-V in C-PCM": -8.0}, "log10_of_the_dilute_rate_constant_from_the_separate_reactants_by_ωB97M-V_L_per_mol_s": -3.9}, {"celsius": 80, "barrier_by_ωB97M-V_kJ_per_mol": 121.0, "log10_of_the_rate_per_second_with_1_mol_per_L_of_etchant": {"ωB97M-V": -5.0, "PBE0-D3(BJ)": -4.0, "r²SCAN-D4": -3.9, "LC-ωPBE-D3(BJ)": -6.4, "ωB97M-V in C-PCM": -4.7}}], "net_reaction": {"about": "That bond's reaction with the neutral reagent, between separate molecules in the continuum with no explicit water, each at 1 mol/L but for water, which is pure. Against eight measured equilibria, ωB97M-V's net reactions are 28 kJ/mol (109%) too favourable for the four in which HF replaces a borate's OH, and 6 (47%) off on average for the rest.", "smiles": "F[Si](F)(C[SiH3])C[SiH3] + O >> C[SiH3] + O[Si](F)(F)C[SiH3]", "free_energy_at_25_C_kJ_per_mol": {"ωB97M-V": -94.1, "PBE0-D3(BJ)": -87.2, "r²SCAN-D4": -97.6, "LC-ωPBE-D3(BJ)": -86.7, "CCSD(T)": -93.6, "ωB97M-V in C-PCM": -100.7}, "energy_without_thermal_terms_by_ωB97M-V_kJ_per_mol": -81.1}, "other_saddles_or_held_points": {"about": "These are the structures' own B3LYP-D4 energies, with no thermal terms, above the reactants' complex. None is on the paths above.", "list": [{"between": ["the products' complex", "an intermediate with the bond broken and a new group on the centre"], "is_a_saddle": true, "energy_kJ_per_mol": 85.4, "changing_bonds_ang": ["C–H 1.61", "O–H 1.11"]}]}, "starts_in_the_search": 7604, "series": ["SiF–CH₂SiH₃, with F or CH₂SiH₃ on the centre, in which what changes is the number of CH₂SiH₃ groups on the centre", "Si(CH₂SiH₃)F₂–CH₂SiH₃ with each etchant"], "structures_ang": {"the separate cluster": ["F 1.136 -1.519 1.527", "Si 0.130 -0.770 0.498", "F -1.337 -1.204 1.040", "C 0.364 -1.466 -1.185", "Si -0.762 -0.843 -2.557", "C 0.324 1.046 0.689", "Si 0.230 1.783 2.417", "H 1.407 -1.263 -1.489", "H 0.254 -2.564 -1.122", "H -2.186 -1.106 -2.224", "H -0.587 0.619 -2.748", "H -0.437 -1.532 -3.831", "H -0.449 1.529 0.064", "H 1.300 1.324 0.250", "H 0.370 3.259 2.346", "H -1.074 1.462 3.052", "H 1.317 1.245 3.273"], "the reactants' complex": ["F 1.757 -0.200 1.304", "Si 0.422 -1.050 0.930", "F 0.509 -2.310 1.951", "C -1.053 -0.038 1.344", "Si -1.307 0.497 3.127", "C 0.562 -1.673 -0.790", "Si -0.770 -2.841 -1.418", "O 2.893 0.981 -1.873", "O 0.606 2.177 -1.438", "O 1.175 2.831 1.034", "O -1.547 0.923 -2.234", "H -1.009 0.867 0.714", "H -1.948 -0.601 1.024", "H -1.594 -0.681 3.984", "H -0.099 1.178 3.658", "H -2.455 1.435 3.215", "H 1.541 -2.172 -0.903", "H 0.567 -0.792 -1.454", "H -0.732 -4.125 -0.671", "H -0.555 -3.125 -2.859", "H -2.118 -2.242 -1.248", "H 1.992 1.428 -1.719", "H 0.621 2.997 -1.953", "H 2.702 0.032 -1.869", "H 1.536 2.016 1.413", "H 0.943 2.581 0.077", "H -1.927 0.505 -1.448", "H -0.713 1.403 -1.899"], "saddle 1": ["F -2.338 -0.656 1.088", "Si -1.457 -0.397 -0.265", "F -2.572 -1.077 -1.297", "C -0.030 -1.555 -0.491", "Si 0.097 -2.972 0.727", "C -1.455 1.347 -0.886", "Si -2.801 2.464 -0.212", "O -0.083 0.578 1.475", "O 3.476 -1.214 1.005", "O 2.098 1.183 -2.085", "O 2.234 1.041 0.525", "H -0.114 -1.991 -1.502", "H 0.917 -0.997 -0.451", "H -1.134 -3.807 0.698", "H 0.280 -2.475 2.114", "H 1.249 -3.848 0.392", "H -0.486 1.828 -0.683", "H -1.581 1.302 -1.982", "H -2.759 3.789 -0.885", "H -4.146 1.875 -0.445", "H -2.639 2.684 1.247", "H 3.352 -1.734 0.199", "H 3.012 -0.331 0.817", "H 0.041 -0.045 2.206", "H 2.142 1.153 -1.071", "H 1.154 1.262 -2.286", "H 2.672 1.808 0.921", "H 0.871 0.787 1.126"], "intermediate 1": ["F -0.606 0.764 -2.562", "Si 0.225 0.036 -1.179", "F 1.014 -0.536 0.312", "C 1.889 0.129 -2.057", "Si 2.788 1.740 -1.785", "C -0.859 -1.501 -1.260", "Si -2.519 -1.308 -0.432", "O -0.297 1.366 -0.241", "O -1.312 -0.410 3.722", "O -0.317 1.775 2.410", "O 0.334 -2.221 2.328", "H 1.750 0.007 -3.144", "H 2.549 -0.681 -1.706", "H 1.990 2.901 -2.264", "H 3.088 1.966 -0.345", "H 4.089 1.776 -2.511", "H -1.056 -1.755 -2.315", "H -0.349 -2.361 -0.796", "H -3.328 -2.556 -0.530", "H -2.395 -0.985 1.013", "H -3.317 -0.222 -1.063", "H -0.276 1.605 1.431", "H 0.578 -1.648 1.570", "H -0.977 0.396 3.251", "H -2.202 -0.547 3.364", "H 0.603 1.924 2.677", "H -0.827 1.996 -0.750", "H -0.260 -1.651 2.864"], "saddle 2": ["F 0.182 -1.001 -2.483", "Si -0.197 -0.970 -0.907", "F -1.830 -1.125 -1.072", "C 0.224 -2.508 0.024", "Si 0.107 -2.379 1.893", "C 2.386 -0.292 -0.569", "Si 3.271 1.207 -1.112", "O -3.772 2.403 0.262", "O -0.179 0.537 -0.224", "O -1.881 1.201 1.852", "O -1.614 2.592 -1.568", "H -0.478 -3.299 -0.297", "H 1.243 -2.840 -0.226", "H 0.357 -3.707 2.513", "H 1.101 -1.417 2.431", "H -1.247 -1.923 2.304", "H 2.576 -1.109 -1.287", "H 2.717 -0.631 0.429", "H 2.813 1.649 -2.468", "H 3.017 2.372 -0.203", "H 4.773 1.180 -1.235", "H -4.414 1.738 -0.028", "H 0.852 0.589 -0.188", "H -2.127 0.364 2.275", "H -3.177 1.925 0.891", "H -1.232 0.947 1.154", "H -1.050 1.910 -1.149", "H -2.422 2.588 -1.011"], "the products' complex": ["F -2.586 -0.622 -1.729", "Si -2.060 -0.754 -0.187", "F -3.463 -1.126 0.571", "C -1.013 -2.275 -0.097", "Si -0.335 -2.757 1.581", "C 2.146 -0.131 -0.488", "Si 1.585 0.357 -2.201", "O 0.013 1.253 2.402", "O -1.463 0.601 0.329", "O -1.250 2.897 -0.933", "O 0.848 3.461 0.870", "H -1.603 -3.127 -0.480", "H -0.157 -2.146 -0.780", "H 0.579 -1.719 2.118", "H -1.435 -2.954 2.562", "H 0.425 -4.031 1.486", "H 2.339 -1.215 -0.438", "H 3.073 0.399 -0.218", "H 2.624 0.026 -3.215", "H 0.339 -0.355 -2.588", "H 1.320 1.817 -2.290", "H -0.555 0.935 1.635", "H 1.374 0.116 0.254", "H -0.890 2.722 -1.815", "H 0.688 0.567 2.509", "H 0.158 3.361 0.176", "H -1.361 1.991 -0.510", "H 0.658 2.710 1.476"]}, "run_times": ["search by a learned potential (OrbMol-v2) plus a model of solvation (28 atoms): 826 s on 32 vCPUs (AMD EPYC).", "convergence of saddles, with the descents to their ends, by B3LYP-D4 in C-PCM water, in PySCF, 6 runs (28 atoms): 86 to 1,580 s each on 8 vCPUs (AMD EPYC, Intel Xeon).", "relaxation of the lowest candidates by B3LYP-D4 in C-PCM water, in PySCF, 3 runs (28 atoms): 401 to 628 s each on 8 vCPUs (AMD EPYC).", "vibrations by B3LYP-D4 in C-PCM water, in PySCF, 6 runs (17 to 28 atoms): 193 to 1,268 s each on 16 vCPUs (AMD EPYC, Intel Xeon).", "def2-TZVPD single points in PySCF, in four functionals in SMD water, and in ωB97M-V also in C-PCM and a vacuum, 12 runs (3 to 28 atoms): 18 to 1,327 s each on 4 vCPUs (AMD EPYC, Intel Xeon).", "search by a learned potential (OrbMol-v2) plus a model of solvation, 3 runs (11 to 17 atoms): 29 to 298 s each on 16 vCPUs (AMD EPYC).", "relaxation of the lowest candidates by B3LYP-D4 in C-PCM water, in PySCF, 5 runs (3 to 17 atoms): 17 to 158 s each on 4 vCPUs (AMD EPYC, Intel Xeon).", "vibrations by B3LYP-D4 in C-PCM water, in PySCF, 4 runs (3 to 12 atoms): 7 to 220 s each on 4 vCPUs (AMD EPYC, Intel Xeon).", "search by a learned potential (OrbMol-v2) plus a model of solvation, 2 runs (3 to 8 atoms): 10 to 21 s each on 4 vCPUs (AMD EPYC, Intel Xeon)."]}